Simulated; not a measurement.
{"formula": "Sr2PdPt3Ge4", "space_group": "P-4m2", "property": "plasma frequency and Fermi velocity", "method": {"name": "r²SCAN", "program": "The DFT code and BoltzTraP2 26.3.1", "known_error": "In our tests on 28 metals, its plasma frequencies missed the measured ones by 13% in the median and were mostly too high, most of all in the magnets Fe and FeSn, at 1.7 and 2.6 times the measured."}, "notes": ["BoltzTraP2 interpolated the bands from 660 irreducible k-points. The sums over the Fermi surface are at 300 K, without spin–orbit coupling. The plasma frequency is Drude's, unscreened. All electrons are taken to have one mean free path λ, which isn't calculated. Correlations that make electrons heavier are left out."], "values": {"plasma_frequency_eV": 4.62, "rms_fermi_velocity_1e5_m_per_s": 6.11, "resistivity_times_mean_free_path_1e-16_ohm_m2": 14.4, "lowest_plasma_frequency_eV": 2.82, "highest_plasma_frequency_eV": 5.29, "resistivity_times_mean_free_path_along_best_axis_1e-16_ohm_m2": 10.7, "resistivity_times_mean_free_path_along_worst_axis_1e-16_ohm_m2": 48.2}, "structure": {"cell": {"a": 4.429, "c": 10.031}, "sites": [["Sr", "2g", 0, 0.5, 0.2532], ["Pd", "1a", 0, 0, 0], ["Pt", "1b", 0.5, 0.5, 0], ["Pt", "2g", 0, 0.5, 0.6228], ["Ge", "1c", 0.5, 0.5, 0.5], ["Ge", "1d", 0, 0, 0.5], ["Ge", "2g", 0, 0.5, 0.8756]], "relaxed_in": "r²SCAN", "starting_structure": "a calculated one from the Alexandria database"}, "ground_state": {"method": "r²SCAN", "program": "dft", "energy_above_hull_meV_per_atom": 0, "magnetic_order": "none"}, "notes_on_the_results": {"notes": ["The plasma frequency is 5.29 eV in the ab plane and 2.82 along c, with a root mean square of 4.62. On their own k-mesh, these sums have 0.43 states per eV and atom at the Fermi level.", "The resistivity times λ is 10.7 × 10⁻¹⁶ Ω m² in the ab plane and 48.2 along c, with a harmonic mean of 14.4."]}, "run_times": {"this_property": ["r²SCAN single point with band energies (10 atoms, 256 k-points, bands at 50 k-points): 38 s on 4 vCPUs (AMD EPYC).", "r²SCAN single point with band energies, 6 runs (10 atoms, 256 k-points): from 15 s (bands at 115 k-points) to 50 s (bands at 320 k-points) on 16 vCPUs (AMD EPYC), summing to 3.0 min.", "BoltzTraP2, band interpolation and Boltzmann transport, 4 runs (10 atoms, 7 bands): from 5 s (50 irreducible k-points) to 9 s (660 irreducible k-points) on 4 vCPUs (AMD EPYC), summing to 27 s.", "Together these used 52 vCPU-minutes."]}}